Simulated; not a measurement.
{"formula": "YCrO4", "space_group": "P2_1/c", "property": "relaxed structure and formation energy", "method": {"name": "r²SCAN+U (U = 1 eV on Cr)", "program": "dft", "known_error": "On oxides and halides with a U in our tests, it missed measured formation enthalpies by 0.03 eV per atom and volumes by 1% on average. Its competing phases and elements may have used any of our builds. Put on one zero, their energies agreed within 0.13 meV per atom in nine of ten, but about one magnetic run in fifty ended in another state."}, "notes": ["A learned potential took the relaxation's first steps, and DFT finished it. No distortion of lower symmetry was looked for, except any that an order of spins or orbitals brings, so the crystal may be unstable against one.", "The hull is built from a list of measured and predicted phases of these elements, in the same method. Most of those were relaxed by a learned potential and then loosely by DFT, which in a few left the potential's cell as it was.", "The energies of the metals with a U, and of O₂, F₂ and Cl₂, each have a shift that is fitted to measured formation enthalpies.", "A label such as O1 counts that element's sites, in the structure's order.", "The formation energy is relative to hcp Y (ferromagnetic in r²SCAN, unlike the real metal; the moments lower that metal by about 40 meV per Y atom), Cr's fitted energy and O₂'s fitted energy.", "r²SCAN+U can choose the wrong magnetic order, or give one to a crystal that really has none."], "caution": "Some of these results are doubtful; see the notes after them.", "values": {"formation_energy_eV_per_atom": -2.733, "energy_above_hull_meV_per_atom": 59, "band_gap_eV": 0.53, "gap_is_direct": false, "least_direct_gap_eV": 0.57, "density_g_per_cm3": 4.63, "volume_Å3_per_atom": 12.24, "magnetic_order": "ferromagnetic", "kind_of_order_is_decided_in_this_method": true, "net_moment_μB_per_formula_unit": 1.0, "dimensions_of_bonding": 3, "is_polar": false, "nearest_neighbours_Å": {"Cr–O": 1.68, "Y–O": 2.35}, "neighbours": {"Y": "9 O (8 at 2.35 to 2.46 and 1 at 3.04 Å) [1 more O at 3.37 Å]", "Cr": "4 O at 1.68 to 1.71 Å [CrO₄ tetrahedron, angles 97 to 117°]", "O1": "1 Cr at 1.68 Å and 3 Y (1 at 2.39, 1 at 2.46 and 1 at 3.04 Å)", "O2": "1 Cr at 1.71 Å and 2 Y at 2.40 and 2.44 Å", "O3": "1 Cr at 1.69 Å and 2 Y at 2.35 and 2.42 Å", "O4": "1 Cr at 1.70 Å and 2 Y at 2.35 and 2.38 Å"}, "shortest_distances_of_other_pairs_Å": {"Y–Cr": 3.15}, "lowest_mixture_of_other_formulas": [{"formula": "Y2Cr3O12", "space_group": "Pba2", "share_of_atoms": 0.567, "formation_energy_eV_per_atom": -2.413, "structure_is_by_analogy": true}, {"formula": "YCrO3", "space_group": "Pnma", "share_of_atoms": 0.222, "formation_energy_eV_per_atom": -3.226, "structure_is_from": "the Materials Project"}, {"formula": "Y5Cr2O12", "space_group": "C2", "share_of_atoms": 0.211, "formation_energy_eV_per_atom": -3.315, "structure_is_by_analogy": true}], "energy_above_that_mixture_meV_per_atom": 51}, "measured": ["Measured on YCrO4 (I41/amd): volume 13.17 Å³/atom (diffraction)."], "structure": {"cell": {"a": 6.537, "b": 6.941, "c": 7.992, "beta": 125.89}, "sites": [["Y", "4e", 0.1909, 0.1484, 0.2778], ["Cr", "4e", 0.3117, 0.6616, 0.1992], ["O", "4e", 0.1153, 0.6489, 0.6], ["O", "4e", 0.1622, 0.0071, 0.748], ["O", "4e", 0.356, 0.6068, 0.0163], ["O", "4e", 0.3804, 0.2071, 0.1071]], "relaxed_in": "r²SCAN+U (U = 1 eV on Cr)", "before_relaxation": {"source": "a guess, made by putting other elements into another crystal's structure, and relaxing or resizing it with learned potentials", "space_group": "P2_1/c", "cell": {"a": 6.585, "b": 6.96, "c": 8.014, "beta": 126.71}, "sites": [["Y", "4e", 0.1898, 0.1458, 0.2738], ["Cr", "4e", 0.3136, 0.6569, 0.2008], ["O", "4e", 0.1199, 0.6487, 0.6001], ["O", "4e", 0.157, 0.0067, 0.7451], ["O", "4e", 0.3568, 0.601, 0.0182], ["O", "4e", 0.3796, 0.2102, 0.1033]]}}, "notes_on_the_results": {"notes": ["Through its 9 O, Y shares edges with 6 Y and 2 Cr, and corners with 5 Cr. Through its 4 O, Cr shares edges with 2 Y, and corners with 5 Y.", "The crystal lies 59 meV per atom above another structure of this formula, a measured one (COD 1008143) in space group I4_1/amd. That structure has a formation energy of −2.792 eV per atom and 13.2 Å³ per atom, and is listed with 12 atoms in its primitive cell. On its own mesh of k-points, that structure's gap is 0.4 eV in r²SCAN+U (a full calculation may find another magnetic order, and a gap that differs by about 1 eV).", "The relaxed crystal is itself among the listed phases, one built by analogy with a form of LaCrO₄.", "Occupations of the d shells' natural orbitals, out of 1 for each spin, with U = 1 eV on Cr: Cr, majority 0.97, 0.44, 0.43, 0.40, 0.39 and minority 0.39, 0.38, 0.36, 0.32, 0.24.", "The electrons with a U may settle in several states, and this is the lowest that a search found in this cell.", "The band gap is indirect, from a point near k = (0.5, 0.39, −0.17) to a point near k = (0.09, 0.46, 0.05). Both edges of the gap belong to the majority spin. The least direct gap within one spin lies at a point near k = (0.5, 0.4, 0). Here k is in the reciprocal axes of the conventional cell.", "In our tests on oxides of tetravalent or pentavalent Cr, so narrow a gap in r²SCAN with a U was typically a quarter of HSE06's. So it may be several times too narrow, though the only one that we could set against measurement was too wide."]}, "run_times": {"relaxation_and_ground_state": ["The learned potential PET-OMat, first guess at the structure, which DFT may not use (24 atoms): 9 s on 4 vCPUs (AMD EPYC).", "r²SCAN+U single point, 5 runs (24 atoms): from 21 s (3×3×3 k-mesh, spin-polarised, light settings) to 90 s (36 k-points, spin-polarised) on 4 vCPUs (Intel Xeon), summing to 4.1 min.", "r²SCAN+U single point, 23 runs (spin-polarised): from 16 s (24 atoms, 72 k-points, light settings) to 5.7 min (96 atoms, 48 k-points) on 16 vCPUs, summing to 24 min.", "r²SCAN+U search for the lowest filling of the orbitals, 2 runs (24 atoms, 12 k-points, spin-polarised, light settings): 29 s to 20 min each on 4 vCPUs (Intel Xeon).", "r²SCAN+U relaxation (24 atoms, 72 k-points, spin-polarised, 9 steps): 31 s on 16 vCPUs (AMD EPYC).", "r²SCAN+U single point with band energies, 3 runs (24 atoms, 192 k-points, spin-polarised): from 21 s (bands at 24 k-points) to 57 s (bands at 43 k-points) on 16 vCPUs, summing to 1.9 min.", "Together these used 8.8 vCPU-hours."]}}